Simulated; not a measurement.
{"formula": "MoMn2Pd9", "space_group": "P4/mmm", "property": "relaxed structure and formation energy", "method": {"name": "r²SCAN", "program": "dft", "known_error": "On magnetic metals in our tests, it missed measured formation enthalpies by 0.08 eV per atom and volumes by 2% on average. Its competing phases and elements may have used any of our builds. Put on one zero, their energies agreed within 0.13 meV per atom in nine of ten, but about one magnetic run in fifty ended in another state."}, "notes": ["A learned potential took the relaxation's first steps, and DFT finished it. No distortion of lower symmetry was looked for, except any that an order of spins or orbitals brings, so the crystal may be unstable against one.", "The hull is built from a list of measured and predicted phases of these elements, in the same method. Most of those were relaxed by a learned potential and then loosely by DFT, which in a few left the potential's cell as it was.", "In our tests the cohesive energies of 22 transition metals missed by 0.4 eV per atom on average, and a compound carries its elements' errors in proportion.", "The states at the Fermi level are averaged over about 0.1 eV.", "A label such as Pd1 counts that element's sites, in the structure's order.", "The formation energy is relative to bcc Mo, antiferromagnetic δ-Mn (lower in r²SCAN than its usual form) and fcc Pd (ferromagnetic in r²SCAN, unlike the real metal; the moments lower that metal by about 10 meV per Pd atom).", "Our list of phases has no other structure of this formula, so none was compared.", "r²SCAN can give a metal moments that are too large, or that the real one lacks, and can choose the wrong order."], "caution": "Some of these results are doubtful; see the notes after them.", "values": {"formation_energy_eV_per_atom": -0.26, "energy_above_hull_meV_per_atom": 11, "cohesive_energy_eV_per_atom": 4.34, "band_gap_eV": 0.0, "states_at_fermi_level_per_eV_per_atom": 0.6, "unenhanced_sommerfeld_coefficient_mJ_per_K2_per_mol_of_atoms": 1.42, "density_g_per_cm3": 10.82, "volume_Å3_per_atom": 14.88, "magnetic_order": "antiferromagnetic", "kind_of_order_is_decided_in_this_method": false, "net_moment_μB_per_formula_unit": 0.0, "dimensions_of_bonding": 3, "is_polar": false, "nearest_neighbours_Å": {"Mo–Pd": 2.72, "Pd–Pd": 2.72, "Mn–Pd": 2.73}, "neighbours": {"Mo": "12 Pd (8 at 2.72 and 4 at 2.75 Å) [cuboctahedron]", "Mn": "12 Pd (4 at 2.73, 4 at 2.75 and 4 at 2.84 Å) [cuboctahedron]", "Pd1": "8 Pd at 2.72 Å and 4 Mo at 2.75 Å [cuboctahedron]", "Pd2": "4 Mn at 2.73 Å and 8 Pd (4 at 2.75 and 4 at 2.79 Å) [cuboctahedron]", "Pd3": "4 Mn at 2.75 Å and 8 Pd at 2.79 Å [cuboctahedron]", "Pd4": "2 Mo at 2.72 Å, 8 Pd (2 at 2.72, 4 at 2.75 and 2 at 2.79 Å) and 2 Mn at 2.84 Å [cuboctahedron]"}, "shortest_distances_of_other_pairs_Å": {"Mn–Mn": 3.85, "Mo–Mo": 3.89, "Mo–Mn": 3.98}, "lowest_mixture_of_other_formulas": [{"formula": "MnPd2", "space_group": "Pnma", "share_of_atoms": 0.5, "formation_energy_eV_per_atom": -0.454, "structure_is_from": "the Materials Project"}, {"formula": "MoPd8", "space_group": "I4/mmm", "share_of_atoms": 0.375, "formation_energy_eV_per_atom": -0.092, "structure_is_from": "Alexandria"}, {"formula": "MoPd2", "space_group": "Immm", "share_of_atoms": 0.125, "formation_energy_eV_per_atom": -0.079, "structure_is_from": "the Materials Project"}], "energy_above_that_mixture_meV_per_atom": 11}, "structure": {"cell": {"a": 3.888, "c": 11.813}, "sites": [["Mo", "1a", 0, 0, 0], ["Mn", "2g", 0, 0, 0.3373], ["Pd", "1c", 0.5, 0.5, 0], ["Pd", "2e", 0, 0.5, 0.5], ["Pd", "2h", 0.5, 0.5, 0.3306], ["Pd", "4i", 0, 0.5, 0.1615]], "relaxed_in": "r²SCAN", "before_relaxation": {"source": "a calculated one from the Alexandria database", "space_group": "P4/mmm", "cell": {"a": 3.927, "c": 11.809}, "sites": [["Mo", "1a", 0, 0, 0], ["Mn", "2g", 0, 0, 0.3391], ["Pd", "1c", 0.5, 0.5, 0], ["Pd", "2e", 0, 0.5, 0.5], ["Pd", "2h", 0.5, 0.5, 0.3312], ["Pd", "4i", 0, 0.5, 0.1627]]}}, "notes_on_the_results": {"notes": ["The magnetic order is undecided, since the lowest states are too close to rank with confidence."]}, "run_times": {"relaxation_and_ground_state": ["The learned potential PET-OMat, first guess at the structure, which DFT may not use (12 atoms): 8 s on 4 vCPUs (AMD EPYC).", "r²SCAN single point, 3 runs (12 atoms, spin-polarised): from 16 s (50 k-points) to 31 s (256 k-points, light settings) on 4 vCPUs (AMD EPYC), summing to 69 s.", "r²SCAN single point, 15 runs (spin-polarised): from 14 s (24 atoms, 128 k-points, light settings) to 89 s (48 atoms, 64 k-points, light settings) on 16 vCPUs, summing to 6.3 min.", "r²SCAN relaxation, 3 runs (spin-polarised, 4 steps): from 15 s (12 atoms, 196 k-points) to 47 s (12 atoms, 648 k-points) on 16 vCPUs (AMD EPYC), summing to 89 s.", "r²SCAN single point with band energies (24 atoms, 324 k-points, bands at 77 k-points, spin-polarised): 81 s on 16 vCPUs (AMD EPYC).", "Together these used 2.5 vCPU-hours."]}}